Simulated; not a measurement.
{"formula": "VW7", "space_group": "R-3m", "property": "plasma frequency and Fermi velocity", "method": {"name": "r²SCAN", "program": "The DFT code and BoltzTraP2 26.3.1", "known_error": "In our tests on 28 metals, its plasma frequencies missed the measured ones by 13% in the median and were mostly too high, most of all in the magnets Fe and FeSn, at 1.7 and 2.6 times the measured."}, "notes": ["BoltzTraP2 interpolated the bands from 14212 irreducible k-points. The sums over the Fermi surface are at 300 K, without spin–orbit coupling. The plasma frequency is Drude's, unscreened. All electrons are taken to have one mean free path λ, which isn't calculated. Correlations that make electrons heavier are left out."], "values": {"plasma_frequency_eV": 6.42, "rms_fermi_velocity_1e5_m_per_s": 8.31, "resistivity_times_mean_free_path_1e-16_ohm_m2": 10.9, "lowest_plasma_frequency_eV": 6.39, "highest_plasma_frequency_eV": 6.48, "resistivity_times_mean_free_path_along_best_axis_1e-16_ohm_m2": 10.7, "resistivity_times_mean_free_path_along_worst_axis_1e-16_ohm_m2": 11.0}, "structure": {"cell": {"a": 8.894, "c": 10.915}, "sites": [["V", "6c", 0, 0, 0.1244], ["W", "6c", 0, 0, 0.3741], ["W", "18h", 0.1657, 0.8343, 0.2079], ["W", "18h", 0.1657, 0.8343, 0.9579]], "relaxed_in": "r²SCAN", "starting_structure": "a calculated one from the Alexandria database"}, "ground_state": {"method": "r²SCAN", "program": "dft", "energy_above_hull_meV_per_atom": 0, "magnetic_order": "none"}, "notes_on_the_results": {"notes": ["The plasma frequency is 6.39 eV in the ab plane and 6.48 along c, with a root mean square of 6.42. On their own k-mesh, these sums have 0.36 states per eV and atom at the Fermi level.", "The resistivity times λ is 11.0 × 10⁻¹⁶ Ω m² in the ab plane and 10.7 along c, with a harmonic mean of 10.9."]}, "run_times": {"this_property": ["r²SCAN single point with band energies, 38 runs (16 atoms, 196 k-points): from 9 s (bands at 98 k-points) to 2.5 min (bands at 710 k-points) on 16 vCPUs, summing to 31 min.", "BoltzTraP2, band interpolation and Boltzmann transport, 5 runs (16 atoms): from 11 s (18 bands, 290 irreducible k-points) to 28 s (18 bands, 1,782 irreducible k-points) on 4 vCPUs (Intel Xeon), summing to 86 s.", "BoltzTraP2, band interpolation and Boltzmann transport, 2 runs (16 atoms, 18 bands): 2.0 min (4,976 irreducible k-points) and 13 min (14,212 irreducible k-points) on 32 vCPUs.", "Together these used 16 vCPU-hours."]}}